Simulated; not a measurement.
{"formula": "Cs5AuP2", "space_group": "P6_3/mmc", "property": "relaxed structure and formation energy", "method": {"name": "r²SCAN+rVV10", "program": "dft"}, "notes": ["A learned potential took the relaxation's first steps, and DFT finished it. No distortion of lower symmetry was looked for, except any that an order of spins or orbitals brings, so the crystal may be unstable against one.", "The values with spin–orbit coupling rest on a further run, with no atom moved. All the others leave it out.", "The hull is built from a list of measured and predicted phases of these elements, in the same method. Most of those were relaxed by a learned potential and then loosely by DFT, which in a few left the potential's cell as it was.", "In our tests the cohesive energies of 22 transition metals missed by 0.4 eV per atom on average, and a compound carries its elements' errors in proportion.", "A label such as Cs1 counts that element's sites, in the structure's order.", "The formation energy is relative to bcc Cs, fcc Au and black P (measured enthalpies usually start from red P or else from white P, which lies higher)."], "caution": "Some of these results are doubtful; see the notes after them.", "structure": {"cell": {"a": 6.103, "c": 19.54}, "sites": [["Cs", "2c", "1/3", "2/3", 0.25], ["Cs", "4e", 0, 0, 0.1491], ["Cs", "4f", "1/3", "2/3", 0.0491], ["Au", "2d", "1/3", "2/3", 0.75], ["P", "4f", "1/3", "2/3", 0.6273]], "relaxed_in": "r²SCAN+rVV10", "before_relaxation": {"source": "a calculated one, made by putting other elements into a structure from the Materials Project or the Crystallography Open Database and relaxing it with the learned potential PET-OMat", "space_group": "P6_3/mmc", "cell": {"a": 6.219, "c": 19.984}, "sites": [["Cs", "2c", "1/3", "2/3", 0.25], ["Cs", "4e", 0, 0, 0.1479], ["Cs", "4f", "1/3", "2/3", 0.047], ["Au", "2d", "1/3", "2/3", 0.75], ["P", "4f", "1/3", "2/3", 0.6284]]}}, "values": {"formation_energy_eV_per_atom": -0.489, "energy_above_hull_meV_per_atom": 5, "cohesive_energy_eV_per_atom": 2.34, "band_gap_eV": 0.33, "gap_is_direct": false, "least_direct_gap_eV": 0.72, "density_g_per_cm3": 4.87, "volume_Å3_per_atom": 39.39, "magnetic_order": "none", "formation_energy_with_spin_orbit_eV_per_atom": -0.491, "band_gap_with_spin_orbit_eV": 0.34, "least_direct_gap_with_spin_orbit_eV": 0.64, "dimensions_of_bonding": 3, "is_polar": false, "nearest_neighbours_Å": {"Au–P": 2.4, "Cs–P": 3.45, "Cs–Au": 3.52}, "neighbours": {"Cs1": "3 Au at 3.52 Å and 8 Cs (2 at 3.93 and 6 at 4.04 Å)", "Cs2": "3 P at 3.55 Å, 7 Cs (1 at 3.94, 3 at 4.03 and 3 at 4.04 Å) and 3 Au at 4.04 Å", "Cs3": "4 P (1 at 3.45 and 3 at 3.84 Å) and 7 Cs (1 at 3.93, 3 at 4.01 and 3 at 4.03 Å) [CsP₄ tetrahedron, uneven bonds, angles 105 to 113°]", "Au": "2 P at 2.40 Å (180° apart) and 3 Cs at 3.52 Å", "P": "1 Au at 2.40 Å and 7 Cs (1 at 3.45, 3 at 3.55 and 3 at 3.84 Å) [distorted PAuCs₇ cube]"}, "lowest_mixture_of_other_formulas": [{"formula": "Cs3P", "space_group": "P6_3cm", "share_of_atoms": 0.5, "formation_energy_eV_per_atom": -0.35, "structure_is_by_analogy": true}, {"formula": "Cs2AuP", "space_group": "Cmcm", "share_of_atoms": 0.5, "formation_energy_eV_per_atom": -0.59, "structure_is_by_analogy": true}], "energy_above_that_mixture_meV_per_atom": -19}, "notes_on_the_results": {"notes": ["With a gap as narrow as this crystal's, r²SCAN+rVV10 can put the wrong valley lowest, as it does in Ge.", "The crystal lies 5 meV per atom above another structure of this formula, one from our own calculations in space group R-3m. That structure has a formation energy of −0.494 eV per atom and 36.8 Å³ per atom, and is listed with 8 atoms in its primitive cell. On its own mesh of k-points, that structure's gap is 0.9 eV in r²SCAN+rVV10 (a full calculation, which looks between those k-points, may find it up to 1 eV narrower, or closed).", "The relaxed crystal is itself among the listed phases, one built by analogy with a form of K₅AuP₂.", "No moments survive from a start with parallel spins.", "The band gap is indirect, from M to Γ. The least direct gap lies at Γ.", "In r²SCAN+rVV10, a gap as narrow as this crystal's is often half the real one, or less."], "on_the_method": {"known_error": "On compounds with a large volume per atom in our tests, it missed measured formation enthalpies by 0.06 eV per atom and volumes by 1.7% on average. Its competing phases and elements may have used any of our builds. Put on one zero, their energies agreed within 0.13 meV per atom in nine of ten, but about one magnetic run in fifty ended in another state."}}, "run_times": {"relaxation_and_ground_state": ["The learned potential PET-MAD, first guess at the structure, which DFT may not use (16 atoms): 14 s on 4 vCPUs (Intel Xeon).", "r²SCAN+rVV10 single point, 5 runs (16 atoms): from 7 s (32 k-points, light settings) to 14 s (72 k-points) on 4 vCPUs (AMD EPYC), summing to 51 s.", "r²SCAN+rVV10 relaxation, 2 runs (16 atoms): 6 s (72 k-points, 2 steps) and 13 s (50 k-points, 6 steps) on 16 vCPUs (AMD EPYC).", "r²SCAN+rVV10 single point with band energies, 3 runs (16 atoms, 50 k-points): from 5 s (bands at 10 k-points) to 41 s (bands at 18 k-points) on 16 vCPUs, summing to 57 s.", "r²SCAN+rVV10+SOC single point with band energies (16 atoms, 32 k-points, bands at 10 k-points): 23 s on 16 vCPUs (Intel Xeon).", "Together these used 31 vCPU-minutes."]}}